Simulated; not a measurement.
{"formula": "Rb3Se2S", "space_group": "P-62m", "property": "band gap", "method": {"name": "HSE06, without phonons or spin–orbit coupling, but for the values that name the coupling", "program": "dft", "known_error": "In our tests on 150 semiconductors to which it gave 1 to 4 eV, HSE06 missed the measured gap by 0.3 eV on average, and was up to about 1 eV too narrow in ionic ones."}, "notes": ["The change that spin–orbit coupling makes to the gap is from HSE06 made self-consistent with it.", "In our tests on 16 gaps under 4 eV, HSE06 with the coupling was 0.2 eV narrower than measured on average, and it can be 1 eV narrower in an ionic crystal."], "values": {"band_gap_eV": 1.89, "gap_type": "indirect", "valence_top_at": "Γ", "conduction_bottom_at": "A", "least_direct_gap_eV": 2.19, "least_direct_gap_at": "A", "band_gap_with_spin_orbit_eV": 1.77, "least_direct_gap_with_spin_orbit_eV": 2.09}, "structure": {"cell": {"a": 9.096, "c": 6.134}, "sites": [["Rb", "3f", 0.2992, 0, 0], ["Rb", "3g", 0.6527, 0, 0.5], ["Se", "4h", "1/3", "2/3", 0.1968], ["S", "2e", 0, 0, 0.3267]], "relaxed_in": "r²SCAN+rVV10", "starting_structure": "a calculated one from the Open Quantum Materials Database"}, "ground_state": {"method": "r²SCAN+rVV10", "program": "dft", "energy_above_hull_meV_per_atom": 8, "band_gap_eV": 1.19, "magnetic_order": "none"}, "run_times": {"this_property": ["HSE06 single point with band energies (12 atoms, 45 k-points, bands at 4 k-points): 28 s on 16 vCPUs (AMD EPYC).", "r²SCAN+SOC single point with band energies (12 atoms, 36 k-points, with a search for the band edges over many further k-points): 33 s on 16 vCPUs (Intel Xeon).", "HSE06 single point with band energies (12 atoms, 12 k-points, bands at 4 k-points): 29 s on 16 vCPUs (Intel Xeon).", "HSE06+SOC single point with band energies (12 atoms, 12 k-points, bands at 1 k-point): 87 s on 32 vCPUs (Intel Xeon).", "r²SCAN single point, 2 runs (12 atoms): 24 s (36 k-points) and 27 s (96 k-points) on 4 vCPUs (Intel Xeon).", "r²SCAN single point with band energies (12 atoms, 36 k-points, bands at 44 k-points): 5 s on 16 vCPUs (AMD EPYC).", "r²SCAN single point with band energies, 2 runs (12 atoms, 36 k-points): 23 s (bands at 12 k-points) and 30 s (bands at 6 k-points) on 4 vCPUs (Intel Xeon).", "Together these used 79 vCPU-minutes."]}}